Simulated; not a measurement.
{"step": "NH* → H* + N*", "covered_by": "NH*, 12 in the cell, or 8.9 a nm²", "face": "Ru(10-15)", "about": "Part of a network of reactions for the thermal atomic layer deposition of Ru on itself. The slab was cut from the crystal at rev-vdW-DF2's lattice (a = 2.711, c = 4.276 Å), and is 7.2 Å thick, with its lowest 50% of atoms held. It has narrow (0001) terraces, between steps of both close-packed sorts. In rev-vdW-DF2's tests of this slab with Cl, CO and an adatom, a finer k-mesh than the energies' moved an energy of adsorption by up to 0.01 eV (0.6%), a wider cell (where the site was the same) by 0.01 eV (0.6%), and more held layers by 0.13 eV (7.0%), where the percentages are of those energies' mean size.", "method": "Plane-wave PAW DFT in our DFT code. rev-vdW-DF2 made the structures and vibrations, from starts that learned potentials proposed, and r²SCAN+rVV10, optB88-vdW and RPBE are single points on those structures. optB88-vdW is close kin to rev-vdW-DF2, so their agreement shows little. RPBE has no dispersion, so it binds large fragments too weakly, to the slab and to each other. A star marks what is adsorbed. Energies are electronic, with no zero-point energy unless they say so. PET-MAD ran with D3 dispersion. The slab is Ru80, with its lowest 40 atoms held, in a cell of 1.35 nm² by 22.5 Å, with a dipole correction. Its k-mesh is 2×2 shifted for structures and 3×3 for energies, which are extrapolated from a Gaussian smearing of 0.2 eV. Each energy had a search for lower electronic states. rev-vdW-DF2's also tested for a magnet, and the other methods have spin only where it found one. In a bond or a structure the slab's atoms are marked (s) and the layer's (l), and z is from the slab's highest atom under the layer alone. Atoms count as bonded within 1.22 times the sum of their covalent radii plus 0.1 Å, and hollows of different stacking aren't told apart. Wavenumbers are with the slab held still, so by the reduced mass the stretch of a bond to one of its atoms is too low, by up to about half where that atom is much the lighter. The layer is held still too, so the stretch of a heavy atom's bond to one of its light atoms can be several times too low. The layer's copies are spectators, and whatever the equation names is added to them. Every structure has that same count, which stay whole on the slab but are arranged anew, and its energy is taken against the layer alone, as its own search arranged it, which needn't be the lowest way. What is added can squeeze the spectators into the rest of a small cell, which can cost more than on a wide face at this coverage. Only a metal atom that is added, bare or in a complex, may bond to spectators, and not if one of its ligands is their like. Any other bond to one counts as another species, and so as another step. Whether such a layer would form, or last at a process's temperature, isn't tested here. Each reactant and product is at its lowest found, in a cell of its own with the whole layer.", "the_layer_alone_in_rev-vdW-DF2": {"copies_by_their_bonds": {"N to 3 Ru": 8, "N to 4 Ru": 2, "N to 2 Ru": 2}}, "search": "The learned potential PET-MAD began 18 scans and 40 guesses with the bonds half made, tried tops in 64 further arrangements of the spectators, and refined the lowest. DFT tried 2 of its lowest paths, and a lower one may exist. Moves between sites, of the spectators too, are taken to be faster than the step.", "known_errors": ["Against 15 barriers of small molecules on Ru, Rh, Ir and NiAl, derived from measurements (three are those of functionals that match molecular beams, one of them RPBE), the mean absolute error was 0.41 eV (46% of the mean size) in rev-vdW-DF2, 0.50 (55%) in r²SCAN+rVV10, 0.35 (39%) in optB88-vdW and 0.16 (18%) in RPBE. On average rev-vdW-DF2 put the 7 from the gas 0.56 eV (77%) too low, the 5 splittings on the surface 0.29 eV (31%) too low and the 3 recombinations 0.28 eV (22%) too high. In rev-vdW-DF2, 29 differences between them of over 0.2 eV (0.87 on average) were 58% off, and 86% had the right sign. So rev-vdW-DF2 missed our pass mark (0.2 eV and 25%, with differences under 50% off and 85% right in sign). RPBE met it. Trends between faces are barely tested. No measured case had a halogen, a precursor or a large ligand, or was on Mo or a silicide.", "That check is of clean faces. Among spectators only two values were checked, water's binding among O on Ru and CO's barrier to burning among O on Rh (with 0.44 of a layer, against the measured 0.5), and the mean absolute error was 0.18 eV (20% of the mean size) in rev-vdW-DF2, 0.33 (37%) in r²SCAN+rVV10, 0.18 (21%) in optB88-vdW and 0.27 (30%) in RPBE. These are too few for a pass.", "A lower arrangement may exist. A fragment that is no step's reactant has seldom had such a start.", "Of 161 random states and tops on covered faces, a search twice as long from another seed found one lower by over 0.1 eV for 29 (18%), by 1.12 eV at most, and only a higher one for 25. It found one for 1 of the 2 that had none.", "In 14 random cases with no spin in the narrower cells, VASP's r²SCAN+rVV10 gave the saddles' heights over their two ends within 0.008 eV of this program's on average (1.0% of their mean size), and 0.04 eV at worst."], "outcome": "The top is a saddle that was converged on DFT's forces, with a negative curvature along its mode. DFT relaxations from its two sides gave the structures before and after it. Those could stop at 0.05 eV/Å, so either may be a shelf and no true minimum.", "top_above_the_reactants_eV": {"covered": {"rev-vdW-DF2": 0.9, "r²SCAN+rVV10": 0.91, "optB88-vdW": 0.95, "RPBE": 0.9, "range": "0.05 eV, 5% of their mean size (0.05 eV without RPBE)"}, "clean": {"rev-vdW-DF2": 1.06, "r²SCAN+rVV10": 1.07, "optB88-vdW": 1.06, "RPBE": 1.09}}, "top_above_the_products_eV": {"covered": {"rev-vdW-DF2": 0.9, "r²SCAN+rVV10": 0.96, "optB88-vdW": 0.91, "RPBE": 0.89, "range": "0.07 eV, 8% of their mean size (0.06 eV without RPBE)"}, "clean": {"rev-vdW-DF2": 1.3, "r²SCAN+rVV10": 1.41, "optB88-vdW": 1.33, "RPBE": 1.34}}, "reaction_energy_eV": {"covered": {"rev-vdW-DF2": 0.0, "r²SCAN+rVV10": -0.05, "optB88-vdW": 0.04, "RPBE": 0.02, "range": "0.09 eV, of values near zero (0.09 eV without RPBE)", "signs": "differ"}, "clean": {"rev-vdW-DF2": -0.24, "r²SCAN+rVV10": -0.35, "optB88-vdW": -0.27, "RPBE": -0.24}}, "rise_of_the_top_from_the_clean_face_eV": {"rev-vdW-DF2": 0.73, "r²SCAN+rVV10": 0.76, "optB88-vdW": 0.83, "RPBE": 1.37, "range": "0.64 eV, 69% of their mean size (0.10 eV without RPBE)", "signs": "agree"}, "rates": {"about": "By transition-state theory, at kT/h over the highest in free energy of the top and the two sides, with no tunnelling, diffusion or count of equivalent paths. Where two fragments meet, a constant is per site, and is to be multiplied by both coverages. The adsorbate's atoms vibrate harmonically on a rigid slab, with imaginary modes and those under 50 cm⁻¹ raised to that, which understates the entropy of what is loosely bound. They leave out the layer's own vibrations and the entropy of its arrangements.", "°C": [200, 300, 400], "forward": {"rev-vdW-DF2_zero_point_change_to_the_top_eV": -0.16, "rev-vdW-DF2_prefactor_over_the_top_at_300_°C_per_s": "1.2e+13", "log10_rate_constant_per_s": {"rev-vdW-DF2": [5.2, 6.6, 7.6], "r²SCAN+rVV10": [5.1, 6.5, 7.5], "optB88-vdW": [4.6, 6.2, 7.3], "RPBE": [5.1, 6.5, 7.6], "range": [0.6, 0.4, 0.3], "range_without_RPBE": [0.6, 0.4, 0.3]}}, "backward": {"rev-vdW-DF2_zero_point_change_to_the_top_eV": -0.05, "rev-vdW-DF2_prefactor_over_the_top_at_300_°C_per_s": "1.2e+13", "log10_rate_constant_per_s": {"rev-vdW-DF2": [4.0, 5.6, 6.8], "r²SCAN+rVV10": [3.3, 5.1, 6.3], "optB88-vdW": [3.8, 5.5, 6.7], "RPBE": [4.1, 5.7, 6.9], "range": [0.8, 0.6, 0.6], "range_without_RPBE": [0.7, 0.5, 0.5]}}}, "in_rev-vdW-DF2": {"apart": {"NH*": "N to 3 Ru", "H*": "H to 2 Ru", "N*": "N to 3 Ru"}, "along_the_path": {"before": {"eV_against_the_top_on_the_structures_mesh": -0.91, "parting_N1–H2_Å": 1.03, "bonded": "N to 3 Ru"}, "top": {"eV_against_the_top_on_the_structures_mesh": 0.0, "parting_N1–H2_Å": 1.41, "bonded": "N to 3 Ru; H to 1 Ru"}, "after": {"eV_against_the_top_on_the_structures_mesh": -1.01, "parting_N1–H2_Å": 2.7, "bonded": "N to 3 Ru; H to 2 Ru"}}, "at_the_top": {"bonds_to_the_slab_Å": {"N1–Ru(s)": [1.96, 1.98, 1.99], "H2–Ru(s)": [1.71]}, "bader_charge_e": -0.83, "bader_charges_e": {"N1": -0.89, "H2": 0.07}, "work_function_eV": {"the_layer_alone": 3.42, "with_it": 3.5}, "wavenumbers_cm-1": "1185i 387 442 470 526 1683", "to_the_nearest_spectators_Å": ["N1–N(l) 2.77", "N1–H(l) 2.87", "N1–H(l) 2.92"], "structure_Å": "N1 0.00 0.00 0.69; H2 -0.42 -1.12 1.42; Ru(s) 0.97 0.14 -1.00; Ru(s) -1.28 1.31 -0.09; Ru(s) -1.03 -1.48 -0.14; N(l) -0.22 2.76 0.85; H(l) 2.67 -1.01 1.04; H(l) 2.38 1.66 1.02"}}, "run_times": ["a search for a fragment's layers with the learned potential PET-MAD (128 atoms): 2,091 s on 16 vCPUs (AMD EPYC).", "anneals by molecular dynamics, and relaxations with a learned potential, and not DFT (104 atoms): 143 s on one shared H100.", "relaxations with a learned potential, and not DFT (104 atoms): 1 s on one shared H100.", "rev-vdW-DF2 relaxation of a slab in our DFT code, 5 runs (104 atoms): 121 to 157 s each on 16 vCPUs (AMD EPYC, Intel Xeon).", "rev-vdW-DF2 single point on a slab in our DFT code, with a search for lower electronic states, 3 runs (104 to 106 atoms): 117 to 542 s each on 16 vCPUs (AMD EPYC, Intel Xeon).", "a search for a fragment's poses with the learned potential PET-MAD (82 atoms): 79 s on 16 vCPUs (AMD EPYC).", "a search for a step's saddles with the learned potential PET-MAD, 2 runs (82 to 106 atoms): 342 to 907 s each on 16 vCPUs (AMD EPYC).", "a search for a fragment's poses among spectators with the learned potential PET-MAD (106 atoms): 250 s on 16 vCPUs (AMD EPYC).", "rev-vdW-DF2 search for a saddle and its ends in our DFT code, with the learned potential PET-MAD choosing the steps (106 atoms): 2,505 s on 16 vCPUs (Intel Xeon).", "r²SCAN+rVV10 single point on a slab in our DFT code, with a search for lower electronic states, 2 runs (104 to 106 atoms): 251 to 299 s each on 16 vCPUs (AMD EPYC).", "optB88-vdW single point on a slab in our DFT code, with a search for lower electronic states, 2 runs (104 to 106 atoms): 75 to 155 s each on 16 vCPUs (AMD EPYC, Intel Xeon).", "RPBE single point on a slab in our DFT code, with a search for lower electronic states, 2 runs (104 to 106 atoms): 80 to 98 s each on 16 vCPUs (Intel Xeon).", "rev-vdW-DF2 force constants of an adsorbate by finite differences in our DFT code (106 atoms): 251 s on 16 vCPUs (AMD EPYC)."]}